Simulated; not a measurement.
{"formula": "BaNd2CuO5", "space_group": "P4/mbm", "property": "the electronic and static permittivities, Born charges and optical vibrations at Γ", "method": {"name": "the dielectric response, starting from the crystal as relaxed in revPBE", "program": "our DFT code", "run_in": "revPBE", "as_run": ["Our DFT code calculated the response to a field and the vibrations at Γ by perturbation theory in revPBE, for the relaxed crystal, in its magnetic order."], "by_quantity": ["birefringence: revPBE, of the electrons alone, at long wavelengths; in size", "refractive index: revPBE, of the electrons alone, at long wavelengths"], "in_general": "Perturbation theory gives the electronic permittivity and, except in most magnets, the Born charges. Where it can't take the ground state's functional, another stands in. Harmonic vibrations give the ions' part. Against measurements, r²SCAN's electronic permittivity was typically 5% off (HSE06's 2%), at worst 31% high or 66% low, and the top frequency 3%. Across 120 crystals, r²SCAN's static permittivity was typically 4% off below 20, and 21% above. Our DFT code gives the electrons' response and force constants. A repeat uses VASP. Our own scripts take slopes where runs give only forces or Berry phases, impose symmetry and sum rules, find the modes, and apply Gonze and Lee's formulas.", "caveats": ["In our tests r²SCAN's ε∞ was 7% above measurement in GaAs, but 29% in Cu₂O, whose band edge has d states.", "Our PAW files hold the 4f electrons of Nd in the core, as those of a trivalent ion, so its 4f moments and levels are left out unless a method treats that shell by name."]}, "notes": ["Our DFT code calculated the response to a field and the vibrations at Γ by perturbation theory in revPBE, for the relaxed crystal, in its magnetic order."], "caution": "Some of these results are doubtful; see the notes after them.", "structure": {"cell": {"a": 6.813, "c": 5.92}, "sites": [["Ba", "2a", 0, 0, 0], ["Nd", "4h", 0.1737, 0.6737, 0.5], ["Cu", "2d", 0, 0.5, 0], ["O", "2b", 0, 0, 0.5], ["O", "8k", 0.3611, 0.8611, 0.2431]], "relaxed_in": "revPBE", "starting_structure": "a measured one from the Crystallography Open Database"}, "values": {"electronic_permittivity": 5.57, "static_permittivity": 30.0, "refractive_index": 2.36, "birefringence": 0.141, "lowest_optical_vibration_at_Γ_in_cm⁻¹": 60, "highest_vibration_at_Γ_without_the_longitudinal_shift_in_cm⁻¹": 600, "highest_vibration_at_Γ_with_the_longitudinal_shift_in_cm⁻¹": 600}, "notes_on_the_results": {"notes": ["Electronic permittivity ε∞, with the ions held: 5.34 in the plane of a and b and 6.01 along c, with a mean of 5.57. Well below the gap and above the vibrations, the mean gives a refractive index of 2.360, and the birefringence is 0.141, with the higher index for a field along c. In revPBE, whose gaps are usually too narrow, the least direct gap is only 0.99 eV, so the index and the figures that follow from it may be too large. In our tests r²SCAN's ε∞ was 7% above measurement in GaAs, but 29% in Cu₂O, whose band edge has d states.", "Born charges in e, as means over directions: Ba +2.83, Nd +4.14 (principal values +3.81, +3.81 and +4.78), Cu +1.40 (principal values +0.07, +1.66 and +2.48), O1 −2.72 (principal values −3.03, −3.03 and −2.09), O2 −2.45 (principal values −3.17, −2.09 and −2.08).", "Static permittivity, with the ions free and the cell held: 30.0 in the plane of a and b and 30.1 along c, with a mean of 30.0. Of the 24.5 that the ions add to the mean, 6.99 comes from the vibration at 129 cm⁻¹ (kinetic energy 55% Cu, 27% O and 17% Nd), 5.03 from that at 82 cm⁻¹ (70% Ba and 15% O) and 2.75 from that at 219 cm⁻¹ (60% O and 38% Cu). The lowest vibration that adds 0.1 or more is at 81 cm⁻¹ (73% Ba and 22% Nd), and adds 1.85. The polar vibrations' mean frequency, weighted by what each adds and taken over inverse squares, is 120 cm⁻¹.", "Optical vibrations at Γ, without the longitudinal shift, run from 60 to 600 cm⁻¹, and number 51. The lowest one's kinetic energy is 86% O and 14% Ba, and the highest one's 99% O. With the field that a long polar wave brings, the polar vibrations reach 583 cm⁻¹ at most, so the highest frequency is still the 600 of one that isn't polar."], "on_the_method": {"caveats": ["In revPBE, whose gaps are usually too narrow, the least direct gap is only 0.99 eV, so the index and the figures that follow from it may be too large."]}}, "run_times": {"this_calculation": ["Our DFT code, revPBE DFPT Γ-point phonons, permittivity and Born charges with their ground state (36 atoms, 75 k-points, 144-point k-mesh for the field's response in a reduced basis, spin-polarised): 41 min on 32 vCPUs (Intel Xeon)."]}}